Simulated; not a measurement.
{"formula": "Rb3Bi2Br9", "space_group": "P2_1/c", "property": "orbital make-up of the electronic states", "method": {"name": "r²SCAN+rVV10, with Löwdin's projections of the states", "program": "our DFT code", "known_error": "In our tests on 61 crystals, our DFT code and VASP agreed within 0.05 eV on a centre and 1 point on a share nine times in ten, but another choice of orbitals often changes a share by 10 to 60% of itself, and typically moves a centre by 0.1 eV, or by 0.3 for an early metal's d and 0.7 for a metal's p."}, "notes": ["Our DFT code projects the states on free atoms' orbitals, made orthogonal by Löwdin's method, and our own script averages over energy, so counts and shares are approximate.", "A shell's centre is the mean energy of the middle 80% of its filled states, over all its element's atoms, and its marks are the means around their 10% and 90% points. Its count includes its share of the bonds, so a formally empty shell has one too.", "Energies are from the valence-band top, and states are counted down to −17 eV. A shell may have gaps between its marks, so its centre is a mean and needn't be a level. Weight in a distant band can pull a mark far out, and the centre too.", "The shares of the highest filled and the lowest empty state are means over any states that are degenerate with them. Those within 0.3 eV can differ, since a flatter band nearby can outweigh that state.", "The rest of the states lies in shells that aren't named, such as most elements' outer s, or in no orbital, as between the atoms. Most metals' empty p shells aren't projected on, so their neighbours' counts and shares take in part of that weight.", "These states are calculated without spin–orbit coupling, which would split Bi 6p, Br 4p and Rb 4p.", "The remaining notes are on the crystal's structure and ground state.", "Without spin–orbit coupling, the gap in r²SCAN+rVV10 of a compound of Pb, Bi or Po can be far wider than the real one, as it is in PbTe and Bi₂Te₃.", "With spin–orbit coupling a gap in r²SCAN+rVV10 is usually too narrow, so it needn't be nearer the real one than the gap without."], "caution": "The crystal's structure or ground state is in some doubt; see the notes after the results.", "structure": {"cell": {"a": 18.994, "b": 8.114, "c": 13.263, "beta": 91.36}, "sites": [["Rb", "4e", 0.0642, 0.0903, 0.31], ["Rb", "4e", 0.2607, 0.564, 0.4886], ["Rb", "4e", 0.4204, 0.078, 0.6537], ["Bi", "4e", 0.1583, 0.5142, 0.1565], ["Bi", "4e", 0.34, 0.0036, 0.323], ["Br", "4e", 0.0512, 0.1829, 0.5821], ["Br", "4e", 0.0928, 0.6915, 0.6172], ["Br", "4e", 0.1052, -0.0016, 0.8474], ["Br", "4e", 0.2112, 0.5281, 0.9465], ["Br", "4e", 0.2475, 0.2065, 0.185], ["Br", "4e", 0.2898, 0.6903, 0.2237], ["Br", "4e", 0.3899, 0.2146, 0.9149], ["Br", "4e", 0.4166, 0.6958, 0.9535], ["Br", "4e", 0.4415, 0.0031, 0.1794]], "relaxed_in": "r²SCAN+rVV10", "starting_structure": "a calculated one from the Materials Project"}, "values": {"filled_shells": {"Rb 4p": {"electrons_per_atom": 6.0, "centre_eV": -9.36, "lower_mark_eV": -9.5, "upper_mark_eV": -9.3}, "Bi 6s": {"electrons_per_atom": 2.0, "centre_eV": -9.39, "lower_mark_eV": -13.0, "upper_mark_eV": -2.8}, "Bi 6p": {"electrons_per_atom": 2.0, "centre_eV": null, "lower_mark_eV": null, "upper_mark_eV": -2.3}, "Br 4p": {"electrons_per_atom": 5.5, "centre_eV": -1.4, "lower_mark_eV": -3.0, "upper_mark_eV": -0.6}}, "shares_within_0.3_eV_of_the_valence_band_top_percent": {"Br 4p": 84, "Bi 6s": 13, "Bi 6p": 1, "the rest": 1}, "shares_within_0.3_eV_of_the_conduction_band_bottom_percent": {"Bi 6p": 64, "Br 4p": 26, "Bi 6s": 1, "the rest": 10}, "shares_of_the_highest_filled_state_percent": {"Br 4p": 84, "Bi 6s": 15, "the rest": 1}, "shares_of_the_lowest_empty_state_percent": {"Bi 6p": 65, "Br 4p": 24, "Bi 6s": 1, "the rest": 10}}, "ground_state": {"method": "r²SCAN+rVV10", "program": "our DFT code", "energy_above_hull_meV_per_atom": 0, "magnetic_order": "none"}, "notes_on_the_results": {"notes": ["Part of Bi 6p lies far down, among the s bands, which pull its lower mark down to −12.6 eV, and can pull its centre too, which comes out at −3.91 eV, so neither is given as a value.", "The highest energy at which Rb 4p holds most of the states is −9.20 eV, and the next band begins 5.50 eV above that.", "The remaining notes are on the crystal's structure and ground state.", "Learned potentials relaxed some other structures of this formula and put them higher, and DFT didn't calculate them, so one may still be lower.", "The ground state's band edges weren't searched for again with spin–orbit coupling, so its gap with that may be too wide."]}, "run_times": {"this_property": ["Our DFT code, r²SCAN+rVV10 single point with density of states (56 atoms, 3×3×3 k-mesh, 105-point k-mesh for the density of states): 8.3 min on 16 vCPUs (Intel Xeon)."]}}